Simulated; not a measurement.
{"formula": "Sr2Ag2Ga", "space_group": "C2/m", "property": "electric field gradients and quadrupole couplings", "method": {"name": "r²SCAN", "program": "dft", "known_error": "In our tests on 74 crystals, 83 quadrupole couplings of various elements lay typically 10% from the measured ones, and within 25% four times in five, though small ones can be far off."}, "notes": ["The gradients are for atoms at rest. Vzz is the tensor's principal value of largest size. A coupling is the size of eQVzz/h, for the isotope's tabulated quadrupole moment Q (Stone, IAEA, INDC(NDS)-0833, 2021). A site's number counts its element's sites in the structure's order."], "caution": "Some of these results are doubtful; see the notes after them.", "values": {"sites": {"Sr1": {"Vzz_1e21_V_per_m2": 2.97, "asymmetry": 0.28, "isotope": "87Sr", "quadrupole_coupling_size_MHz": 21.9, "highest_NQR_line_MHz": 3.62}, "Sr2": {"Vzz_1e21_V_per_m2": 2.68, "asymmetry": 0.43, "isotope": "87Sr", "quadrupole_coupling_size_MHz": 19.7, "highest_NQR_line_MHz": 3.24}, "Ag1": {"Vzz_1e21_V_per_m2": -6.61, "asymmetry": 0.5}, "Ag2": {"Vzz_1e21_V_per_m2": -9.82, "asymmetry": 0.43}, "Ga": {"Vzz_1e21_V_per_m2": 4.37, "asymmetry": 0.03, "Vzz_axis": "along c", "isotope": "69Ga", "quadrupole_coupling_size_MHz": 18.1, "highest_NQR_line_MHz": 9.03}}}, "structure": {"cell": {"a": 11.457, "b": 4.696, "c": 11.644, "beta": 118.04}, "sites": [["Sr", "4i", 0.0131, 0, 0.3401], ["Sr", "4i", 0.1962, 0, 0.1167], ["Ag", "4i", 0.3459, 0, 0.4411], ["Ag", "4i", 0.497, 0, 0.1203], ["Ga", "4i", 0.2742, 0, 0.6444]], "relaxed_in": "r²SCAN", "starting_structure": "a calculated one from the Alexandria database"}, "ground_state": {"method": "r²SCAN", "program": "dft", "energy_above_hull_meV_per_atom": 57, "magnetic_order": "none"}, "notes_on_the_results": {"notes": ["By Löwdin's projections, Ga's p orbital along the axis of Vzz holds 0.79 electrons, and the two across it 0.89 each on average. These counts move charge from anions to cations, so they compare only between sites with like neighbours, and to about 0.03 electron. In our tests an imbalance of under 0.2 electron followed the gradient poorly.", "At Sr1, Sr2, Ag1 and Ag2, a coarser mesh of k-points may change the gradient by up to a quarter, or by 0.04 × 10²¹ V/m² where it is small."]}, "run_times": {"this_property": ["r²SCAN single point with electric field gradients, 2 runs (10 atoms): 27 s (800 k-points) and 45 s (1,512 k-points) on 16 vCPUs (AMD EPYC).", "r²SCAN single point (10 atoms, 450 k-points): 25 s on 16 vCPUs (AMD EPYC).", "Together these used 26 vCPU-minutes."]}}